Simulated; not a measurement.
{"formula": "RbBaAsS4", "space_group": "P2_1/m", "property": "refractive index and optical absorption", "method": {"name": "r²SCAN+rVV10 by independent particles, moved to HSE06's gap, without excitons, local fields, phonons or spin–orbit coupling", "program": "dft", "known_error": "In our tests on 54 crystals with direct gaps over 1.2 eV, it missed the refractive index measured below the gap by 3% on average, while Abbe numbers were about a quarter too high, and absorption near the edge was often only half the measured."}, "notes": ["The onsets share the error of HSE06's gap. In our tests on 150 semiconductors to which it gave 1 to 4 eV, HSE06 missed the measured gap by 0.3 eV on average, and was up to about 1 eV too narrow in ionic ones.", "Coordinates of k are in the reciprocal axes of the conventional cell.", "The remaining notes are on the crystal's structure and ground state.", "The gap in r²SCAN+rVV10 is typically 20 to 30% too narrow, by our tests."], "structure": {"cell": {"a": 6.714, "b": 6.849, "c": 9.3, "beta": 108.32}, "sites": [["Rb", "2e", 0.1904, 0.25, 0.4189], ["Ba", "2e", 0.2811, 0.25, 0.9633], ["As", "2e", 0.6836, 0.25, 0.7862], ["S", "2e", 0.8379, 0.25, 0.0332], ["S", "2e", 0.9042, 0.25, 0.6615], ["S", "4f", 0.517, 0.0039, 0.2627]], "relaxed_in": "r²SCAN+rVV10", "starting_structure": "a calculated one from the Alexandria database"}, "values": {"refractive_index_at_long_wavelengths": 2.08, "electronic_permittivity": 4.34, "refractive_index_at_589_nm": 2.17, "refractive_index_at_589_nm_by_polarisation": {"at 47° from c": 2.13, "at 28° from a": 2.18, "along b": 2.19}, "birefringence_at_long_wavelengths": 0.05, "birefringence_at_589_nm": 0.067, "abbe_number": 17, "onset_of_direct_absorption_at_1_per_μm_eV": 3.06, "onset_above_band_gap_eV": 0.15, "onset_of_direct_absorption_at_10_per_μm_eV": 3.96, "direct_absorption_at_589_nm_per_μm": 0, "efficiency_of_an_ideal_solar_cell_0.5_μm_thick_by_direct_absorption_percent": 3.8}, "ground_state": {"method": "r²SCAN+rVV10", "program": "dft", "energy_above_hull_meV_per_atom": 0, "magnetic_order": "none"}, "notes_on_the_results": {"notes": ["Every transition is moved up by 0.78 eV, which makes the least direct gap 2.92 eV, as in HSE06. That is also its band gap.", "The transition across r²SCAN+rVV10's least direct gap, at the zone-boundary point k = (0.5, 0, 0), is weak: its Kane energy 2|p|²/m is 0.05 eV, as a mean over polarisations. The first transition at that point whose mean Kane energy is 1 eV or more lies 2.34 eV higher.", "Some polarisation reaches 1 per μm at 3.02 eV, and at 3.63 eV all of them do, a spread of 0.60 eV. The first polarisation lies along b and the last at 32° from a, 90° apart.", "Up to 10 eV, the mean ε₂, smoothed by 0.1 eV, has peaks of 1.7 at 4.4 eV and 8.5 at 7.7 eV.", "Sunlight (AM1.5G) offers 2.3 mA/cm² above the band gap of 2.92 eV, of which a film 500 nm thick on a mirror, with no reflection at its front, absorbs 1.6. With only the radiative loss of a perfect absorber with that gap, a film's efficiency would be 3.8%."]}, "run_times": {"this_property": ["HSE06 single point with band energies (14 atoms, 24 k-points, bands at 3 k-points): 15 s on 16 vCPUs (AMD EPYC).", "r²SCAN+rVV10 single point with independent-particle optics (14 atoms, 48 k-points, 24-point k-mesh for the optics, 140 bands, k·p interpolation between the k-points): 73 s on 4 vCPUs (AMD EPYC).", "r²SCAN+rVV10 single point with independent-particle optics (14 atoms, 48 k-points, 1 k-point for the optics, 37 empty bands): 32 s on 4 vCPUs (AMD EPYC).", "Together these used 11 vCPU-minutes."]}}